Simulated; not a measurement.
{"formula": "AuSbS", "space_group": "P2_13", "property": "Mössbauer parameters", "of": {"nucleus": "197Au"}, "method": {"name": "r²SCAN", "program": "dft", "known_error": "Those of linear gold(I) were 11 to 38% too small, and those of square-planar gold(III) up to 1.9 mm/s off, most of all where the measured one is near zero."}, "notes": ["Spin–orbit coupling is left out, which can move the gradients at and beside Au and Sb. In our tests it moved some heavy elements' by next to nothing, and Bi's in Bi₂Se₃ by over half."], "structure": {"cell": {"a": 6.512}, "sites": [["Au", "4a", 0.0053, 0.0053, 0.0053], ["Sb", "4a", 0.3836, 0.3836, 0.3836], ["S", "4a", 0.6012, 0.6012, 0.6012]], "relaxed_in": "r²SCAN", "starting_structure": "a calculated one from the Alexandria database"}, "values": {"sites": {"Au": {"isomer_shift_mm_per_s": null, "quadrupole_splitting_mm_per_s": -0.17, "Vzz_1e21_V_per_m2": -1.62, "asymmetry": 0, "Vzz_axis": "along ⟨111⟩"}}}, "ground_state": {"method": "r²SCAN", "program": "dft", "energy_above_hull_meV_per_atom": 103, "magnetic_order": "none"}, "notes_on_the_results": {"notes": ["The parameters are for atoms at rest. Velocities are for the γ ray of 77.3 keV. The splitting has the sign of eQVzz, for the ground level's tabulated quadrupole moment Q of +547 mb (Stone, IAEA, INDC(NDS)-0833, 2021).", "At Au the isomer shift comes out as +0.98 mm/s.", "By Löwdin's projections in the DFT code, Au's d orbitals hold 9.58 electrons, and dxy + dx²−y² − (dxz + dyz)/2 − dz² is −0.01, with z along the axis of Vzz. These counts move charge from anions to cations, so they compare only between sites with like neighbours, and to about 0.03 electron. A positive imbalance makes Vzz more positive, but uneven p orbitals, which aren't counted, often outweigh it.", "The isomer shift is against a source in Pt, from the density at the nucleus by a straight line that is fitted to the measured shifts of 12 sites. It misses those by nearly a fifth of their range, so the shift isn't given as a value."]}, "run_times": {"this_property": ["r²SCAN single point with electric field gradients (12 atoms, 686 k-points): 83 s on 4 vCPUs (Intel Xeon).", "r²SCAN single point with electric field gradients on a coarser k-mesh as a check (12 atoms, 432 k-points): 40 s on 4 vCPUs (Intel Xeon).", "r²SCAN single point (12 atoms, 432 k-points): 62 s on 4 vCPUs (Intel Xeon).", "Together these used 12 vCPU-minutes."]}}